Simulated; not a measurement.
{"title": "Next cycle's ligand exchange, on α-cristobalite SiO₂(101) with 4.9 single silanols per nm²: first AlMe₃ monomer binds at O–H and loses Me as CH₄; then H₂O replaces the grafted group's Me with OH, releasing CH₄ (twice); and in this step GaMe₃ binds at the grafted group's O–H and loses Me as CH₄", "sort": "next cycle's ligand exchange", "process": "Steps of this sort occur in a precursor's half-cycle of atomic layer deposition. These molecules and this surface are one of many combinations that were calculated for comparison, and need not be a working process.", "equation": "Al–O–H* + GaMe₃ → Al–O–GaMe₂* + CH₄", "notation": "A star marks what is bound to the surface. The atoms before a grafted atom count the surface's hydrogens that its ligands have taken, and it may be bonded to more. Me is methyl.", "surface": "α-cristobalite SiO₂(101) with 4.9 single silanols per nm², carrying the product of O–H* + AlMe₃ → O–AlMe₂* + CH₄, and then of O–AlMe₂* + H₂O → O–AlMe(OH)* + CH₄, and then of O–AlMe(OH)* + H₂O → O–Al(OH)₂* + CH₄. As first prepared, its Al atom was bonded to one O and one OH of the face's own", "molecules": ["AlMe₃, trimethylaluminium (TMA)", "H₂O, water", "GaMe₃, trimethylgallium (TMGa)", "CH₄, methane"], "series": [{"series": "on α-cristobalite SiO₂(101) with 4.9 single silanols per nm²: first AlMe₃ monomer binds at O–H and loses Me as CH₄; then H₂O replaces the grafted group's Me with OH, releasing CH₄ (twice); and in this step MMe₃ binds at the grafted group's O–H and loses Me as CH₄", "what_changes": "the central atom M", "here": "Ga"}, {"series": "on α-cristobalite SiO₂(101) with 4.9 single silanols per nm², at a grafted M–OH: GaMe₃ binds at O–H and loses Me as CH₄", "what_changes": "the hydroxide or amide that is grafted beneath", "here": "Al(OH)₂"}], "method": {"slab": "The slab was cut from the bulk crystal, with two sheets of tetrahedra. Its lowest layers are held at the bulk's places, and their cut bonds are capped with H. Its top was annealed with the learned potential PET-MAD-S 1.6, and r²SCAN+rVV10 then chose among several forms. The cell has r²SCAN+rVV10's own lattice constants. For this record DFT relaxed all but the 40 held atoms of the slab's 116 (AlSi₃₂H₁₇O₆₆), in a periodic cell of 12.86 by 12.86 Å at 99° (1.63 nm²) that is 27.5 Å high. Any DFT that went into making the slab beforehand, as for its lattice constants, was done in our DFT code, another plane-wave PAW code.", "dft": "Plane-wave PAW DFT in VASP 6.6.1, with a cutoff of 500 eV, the Γ point alone, Gaussian smearing of 0.01 eV and a dipole correction. Each gas is one molecule in a box, at the same cutoff. The PAW datasets are VASP's Al, C_GW_new, Ga_d, H_GW, O_GW_new and Si, whose projectors are applied in real space on slabs. Structures were converged on r²SCAN+rVV10's own forces, to 0.03 eV/Å unless a doubt says otherwise, by our optimiser, in which a learned potential only chooses the next point. Each energy is then a single point from a fresh start, with its total moment held at a whole number. Where a closed shell on a slab had orbitals that polarise easily, or a narrow gap, a start with opposed moments was tried too, and a triplet if that won, if the gap was narrow or, in r²SCAN+rVV10, if one atom had filled and empty levels close together. A molecule with a small gap was tried at other total moments. Other methods began from r²SCAN+rVV10's moments, and on a slab kept an open shell's total. The lowest state is given, and that search can miss a lower one. The values in HSE06-D3(BJ), rev-vdW-DF2 and RPBE are such single points on r²SCAN+rVV10's structures, and not those methods' own minima or saddles. RPBE has no dispersion term, so can put a state that dispersion binds, as it does a large adsorbed molecule, far too high. Short launches in RPBE start each run, seed its spins, and print the charges of r²SCAN+rVV10's orbitals, which they then hold still. Their energies and forces, of which VASP can warn, aren't used.", "search": "Paths were searched with the potential PET-MAD (PET-MAD-S 1.6, learned from r²SCAN without spin), with D3(BJ) added. From 6 choices of reacting atoms it relaxed 206 poses with the bonds half made, tried to climb from 32 of them to saddles, and drove the bonds from 20 other starts, and found 50 paths, repeats included. The choices were of these sorts: at an OH bonded to one Al, with that group's own hydrogen; at an OH bonded to one Al, with the proton of a neighbour, an OH bonded to one Al. A second learned potential made 175 further searches for saddles and relaxed 200 poses of the adsorbed gas. 6 of the lowest paths were then tried in DFT. The record gives one that runs downhill from the gas if there is one, and otherwise the lowest, preferring those without side reactions. Each saddle has a negative curvature in DFT, and was followed down on both sides. A lower path, or another reaction altogether, may exist. Any barrier between the gas and the path's start wasn't searched for in DFT.", "zero_point_terms": "They are harmonic, from the vibrations of 18 atoms at and around the reacting bonds, with all the others held. Each is for r²SCAN+rVV10's own states, and needn't suit a method whose value is between others. DFT's are from central differences of 0.03 Å, which soften the turning of an X–H, so that a free H₂'s or HF's reads up to about 200i cm⁻¹. "}, "known_errors": ["This sort of step missed our check against measurements. Against 4 measured apparent activation energies, of silanes with silica's OH and of water with Al–CH₃, with zero-point terms added, r²SCAN+rVV10 was off by 0.27 eV on average (31% of their mean size), and too low in 2. On the same structures the error was 0.26 eV (30%) in HSE06-D3(BJ), 0.28 eV (33%) in rev-vdW-DF2, 0.48 eV (56%) in RPBE. Of 5 differences over 0.3 eV between those cases, r²SCAN+rVV10 had the right sign in 3, and was off by 0.45 eV (55%) on average. One reference was measured in supercritical CO₂, and one is our slope through two measured rates. No barrier of a metal precursor, or on a nitride, was checked. As a rough test of energies, one molecule's ligand exchanges in r²SCAN+rVV10 released this share of a whole cycle's measured heat, which includes the film's condensation: 72% for Al₂O₃. These checks, and any counts of repeated searches, are from calculations in our DFT code, another code. On our DFT code's structures for 81 cases, VASP's barriers and energies differed from that code's by a mean 0.016 eV in r²SCAN+rVV10 (1.4% of their mean size), by 0.009 eV or less in HSE06-D3(BJ) and RPBE (under 1%), and by 0.031 eV in rev-vdW-DF2 (3%). In the 38 quickest of 64 cases that were repeated whole, r²SCAN+rVV10's values differed by a median 0.013 eV (1%). But three of those searches ended with another path or site, and had values up to fourfold, or 1.5 eV, apart.", "In 97 random steps of this kind, searched with one potential, a second search with twice the tries found a path more than 0.1 eV lower, or one with no barrier, in 16, where barriers averaged 0.9 eV. Three slower ones hadn't ended, and neither search can find a mechanism that wasn't among its routes.", "In our DFT code, a finer k-mesh moved barriers and reaction energies by under 0.01 eV on average (under 1%), and by 0.17 eV at most.", "Energies are electronic ones, extrapolated to no smearing, with no zero-point, thermal or entropy terms and no spin–orbit coupling. They hold for this slab and coverage, and the slab's size wasn't varied for this case."], "doubts": ["Some of these results are doubtful; see the notes after them."], "reacting_bonds": {"site_and_mechanism": "at an OH bonded to one Al, with the proton of a neighbour, an OH bonded to one Al", "bonds_to_form": ["H116–C122", "Ga117–O111"], "bonds_to_break": ["O114–H116", "Ga117–C122"], "pairs_that_the_search_drew_together": ["H113–O114"], "bonds_free_to_break_or_stay": ["O111–H113"]}, "outcome": "One saddle was found on the path.", "values": [{"quantity": "barrier", "definition": "The energy of the saddle less that of the adsorbed complex. The path itself starts 0.23 eV above the latter, and no barrier between those two was calculated.", "eV": {"r²SCAN+rVV10": 0.49, "HSE06-D3(BJ)": 0.59, "rev-vdW-DF2": 0.43, "RPBE": 0.31}, "agreement": "The slab's 3 methods with dispersion span 0.16 eV, or 33% of r²SCAN+rVV10's value.", "zero_point_term_to_add_eV": {"r²SCAN+rVV10": -0.12}}, {"quantity": "saddle's energy from the gas"}, {"quantity": "reverse barrier", "definition": "The energy of the saddle less that of the path's end.", "eV": {"r²SCAN+rVV10": 1.59, "HSE06-D3(BJ)": 1.66, "rev-vdW-DF2": 1.58, "RPBE": 1.55}, "agreement": "The slab's 3 methods with dispersion span 0.08 eV, or 5% of r²SCAN+rVV10's value.", "zero_point_term_to_add_eV": {"r²SCAN+rVV10": -0.09}}, {"quantity": "adsorption energy"}, {"quantity": "reaction energy"}, {"quantity": "reaction energy before anything leaves"}, {"quantity": "desorption energy of what leaves", "definition": "The energy of the products apart less that of the path's end. It includes the surface's relaxation afterwards, and no barrier to it was searched for.", "eV": {"r²SCAN+rVV10": 0.21, "HSE06-D3(BJ)": 0.23, "rev-vdW-DF2": 0.2, "RPBE": -0.13}, "agreement": "The slab's 3 methods with dispersion agree on the sign, and span 0.03 eV, or 14% of r²SCAN+rVV10's value. RPBE, without dispersion, has the opposite sign to r²SCAN+rVV10.", "zero_point_term_to_add_eV": {"r²SCAN+rVV10": -0.03}}], "rate_constants": {"about": "log₁₀ of rates in s⁻¹ over one saddle at one site, by harmonic transition-state theory. Each takes its method's energies, and r²SCAN+rVV10's quantum vibrations of the atoms that the zero-point terms cover, with those under 50 cm⁻¹ raised to that. The spread is that of the methods with dispersion. It isn't the whole error, since tunnelling, other paths, anharmonic motion and the other atoms' entropy are left out. None is given where a barrier is too low for the theory, or from a molecule that the method binds by under 3kT. They haven't been checked against measurements, and aren't rates of growth or etching.", "tables": [{"of": "From the gas over the saddle. It's for a free site and an ideal gas at 1 Torr, and holds while adsorbed molecules mostly desorb again. None is given where they would mostly fill the site.", "rates": [{"celsius": 400, "log10_per_second": {"r²SCAN+rVV10": null, "HSE06-D3(BJ)": 4.2, "rev-vdW-DF2": 4.2, "RPBE": -0.2}}]}, {"of": "From the adsorbed complex over the saddle. The molecule can desorb instead, so this doesn't rank gases by how readily they react.", "rates": [{"celsius": 100, "log10_per_second": {"r²SCAN+rVV10": 8.2, "HSE06-D3(BJ)": 7.0, "rev-vdW-DF2": 9.0, "RPBE": 10.7}, "spread_in_decades": 2.0}, {"celsius": 200, "log10_per_second": {"r²SCAN+rVV10": 9.4, "HSE06-D3(BJ)": 8.4, "rev-vdW-DF2": 10.0, "RPBE": 11.3}, "spread_in_decades": 1.6}, {"celsius": 300, "log10_per_second": {"r²SCAN+rVV10": 10.1, "HSE06-D3(BJ)": 9.3, "rev-vdW-DF2": 10.7, "RPBE": null}, "spread_in_decades": 1.4}, {"celsius": 400, "log10_per_second": {"r²SCAN+rVV10": 10.7, "HSE06-D3(BJ)": 10.0, "rev-vdW-DF2": 11.1, "RPBE": null}, "spread_in_decades": 1.1}]}, {"of": "Backwards from the path's end over the saddle. The molecule can desorb instead, so this doesn't rank gases by how readily they react.", "rates": [{"celsius": 100, "log10_per_second": {"r²SCAN+rVV10": -9.5, "HSE06-D3(BJ)": -10.4, "rev-vdW-DF2": -9.3, "RPBE": null}, "spread_in_decades": 1.1}, {"celsius": 200, "log10_per_second": {"r²SCAN+rVV10": -5.3, "HSE06-D3(BJ)": -6.0, "rev-vdW-DF2": -5.2, "RPBE": null}, "spread_in_decades": 0.8}, {"celsius": 300, "log10_per_second": {"r²SCAN+rVV10": -2.6, "HSE06-D3(BJ)": -3.2, "rev-vdW-DF2": -2.5, "RPBE": null}, "spread_in_decades": 0.7}, {"celsius": 400, "log10_per_second": {"r²SCAN+rVV10": -0.7, "HSE06-D3(BJ)": -1.1, "rev-vdW-DF2": null, "RPBE": null}}]}]}, "notes": ["A separate search over sites and conformers found no product of this equation alone that lies more than 0.05 eV below this path's.", "HSE06-D3(BJ)'s exact exchange is on VASP's coarser grid (PRECFOCK = Fast). "], "states": {"about": "All of these are r²SCAN+rVV10's, unless a key names another method. An atom's number is its place in the cell, and a bonded neighbour is any atom within about 1.3 times the sum of the covalent radii, which at a saddle can be a mere contact. Energies count from the surface before the step, with any arriving gas far away. An imaginary wavenumber is from DFT's curvature along a direction that the optimiser's model gave, so its size is roughly a lower limit. Stiff vibrations are the harmonic ones above 1300 cm⁻¹, of the atoms around the reacting bonds alone. A slab's gap and edges are those of the whole thin slab at its k-points, surface states and underside included, so they aren't the material's own. Where a molecule has no bound empty level, its LUMO is a state of its box. The dipole is the whole cell's, and is positive where its positive end is on top. Bader's charges are from VASP's smooth valence density, in basins that critic2 found, and in tests lay up to 0.23 e from those of our DFT code (about 6% of Si's, and 10% of H's). ", "in_order": [{"state": "the surface before the step", "is": "a minimum", "lengths_Å": {"O114–H116": 0.97, "H113–O114": 3.61, "O111–H113": 0.96}, "stiff_vibrations_per_cm": [3779, 3870], "bonded_neighbours_Å": {"O111": "H113 0.96, Al110 1.72", "H113": "O111 0.96", "O114": "H116 0.97, H115 1.00, Al110 1.90", "H116": "O114 0.97"}, "bader_charges_e": {"O111": -1.46, "H113": 0.65, "O114": -1.38, "H116": 0.71}, "gap_eV": {"r²SCAN+rVV10": 6.21, "HSE06-D3(BJ)": 7.18}, "band_edges_from_the_vacuum_eV": {"r²SCAN+rVV10": {"highest_filled": -7.58, "lowest_empty": -1.37}, "HSE06-D3(BJ)": {"highest_filled": -8.5, "lowest_empty": -1.32}}, "dipole_e_Å": 0.28}, {"state": "the arriving gas", "is": "a molecule of GaC₃H₉", "lengths_Å": {"Ga117–C122": 1.96}, "bonded_neighbours_Å": {"Ga117": "C118 1.96, C126 1.96, C122 1.96", "C122": "H124 1.09, H125 1.09, H123 1.10, Ga117 1.96"}, "bader_charges_e": {"Ga117": 1.25, "C122": -0.36}, "homo_lumo_gap_eV": {"r²SCAN+rVV10": 5.4, "HSE06-D3(BJ)": 6.14}}, {"state": "the adsorbed complex", "is": "a minimum off the path, the lowest that was found with the gas whole, which may lie at another site", "energy_eV": -1.12, "lengths_Å": {"Ga117–C122": 1.99, "Ga117–O111": 2.11, "Ga117–Al110": 3.35}, "bonded_neighbours_Å": {"Al110": "O103 1.72, O98 1.72, O111 1.74, O114 1.85", "O111": "H113 0.96, Al110 1.74, Ga117 2.11", "Ga117": "C118 1.97, C122 1.99, C126 2.00, O111 2.11", "C122": "H124 1.10, H123 1.10, H125 1.10, Ga117 1.99"}, "bader_charges_e": {"Al110": 2.49, "O111": -1.44, "Ga117": 1.36, "C122": -0.37, "sum over the atoms from the gas": -0.02}, "gap_eV": {"r²SCAN+rVV10": 4.74, "HSE06-D3(BJ)": 5.46}, "dipole_e_Å": 0.1}, {"state": "the path's start", "is": "a minimum", "energy_eV": -0.9, "lengths_Å": {"H116–C122": 2.02, "Ga117–O111": 2.12, "O114–H116": 0.98, "Ga117–C122": 2.02, "H113–O114": 3.42, "O111–H113": 0.96}}, {"state": "the saddle", "is": "a saddle", "energy_eV": -0.63, "lengths_Å": {"H116–C122": 1.41, "Ga117–O111": 2.02, "O114–H116": 1.23, "Ga117–C122": 2.18, "H113–O114": 3.36, "O111–H113": 0.96}, "angles_deg": {"O114–H116–C122": 168, "Ga117–C122–H116": 72, "C122–Ga117–O111": 103, "H113–O111–Ga117": 113}, "imaginary_wavenumber_per_cm": 908, "bonded_neighbours_Å": {"O111": "H113 0.96, Al110 1.78, Ga117 2.02", "H113": "O111 0.96", "O114": "H115 0.98, H116 1.23, Al110 1.77", "H116": "O114 1.23", "Ga117": "C126 1.95, C118 1.96, C122 2.18, O111 2.02", "C122": "H125 1.09, H123 1.10, H124 1.10, Ga117 2.18"}, "bader_charges_e": {"O111": -1.41, "H113": 0.66, "O114": -1.41, "H116": 0.48, "Ga117": 1.39, "C122": -0.46}, "gap_eV": {"r²SCAN+rVV10": 5.46, "HSE06-D3(BJ)": 6.13}, "dipole_e_Å": 0.42}, {"state": "the path's end", "is": "a minimum", "energy_eV": -2.23, "lengths_Å": {"H116–C122": 1.09, "Ga117–O111": 2.07, "O114–H116": 3.14, "Ga117–C122": 3.82, "H113–O114": 3.28, "O111–H113": 0.96}, "bonded_neighbours_Å": {"O111": "H113 0.96, Al110 1.79, Ga117 2.07", "H113": "O111 0.96", "O114": "H115 0.98, Al110 1.78, Ga117 1.97", "H116": "C122 1.09", "Ga117": "C126 1.94, C118 1.95, O114 1.97, O111 2.07", "C122": "H116 1.09, H125 1.09, H123 1.09, H124 1.09"}, "bader_charges_e": {"O111": -1.42, "H113": 0.65, "O114": -1.47, "H116": -0.03, "Ga117": 1.45, "C122": 0.08}, "gap_eV": {"r²SCAN+rVV10": 5.56, "HSE06-D3(BJ)": 6.26}, "dipole_e_Å": 0.39, "other_bonds_since_the_reactants": "O114–Ga117 formed"}, {"state": "the surface after the step", "is": "a minimum", "lengths_Å": {"Ga117–O111": 2.06, "H113–O114": 3.29, "O111–H113": 0.96}, "bonded_neighbours_Å": {"O111": "H113 0.96, Al110 1.79, Ga117 2.06", "H113": "O111 0.96", "O114": "H115 0.98, Al110 1.78, Ga117 1.98", "Ga117": "C126 1.94, C118 1.95, O114 1.98, O111 2.06"}, "bader_charges_e": {"O111": -1.46, "H113": 0.7, "O114": -1.46, "Ga117": 1.46}, "gap_eV": {"r²SCAN+rVV10": 5.58, "HSE06-D3(BJ)": 6.29}, "band_edges_from_the_vacuum_eV": {"r²SCAN+rVV10": {"highest_filled": -6.75, "lowest_empty": -1.17}, "HSE06-D3(BJ)": {"highest_filled": -7.36, "lowest_empty": -1.07}}, "dipole_e_Å": 0.41, "other_bonds_since_the_reactants": "O114–Ga117 formed"}, {"state": "the leaving gas", "is": "a molecule of CH₄", "lengths_Å": {"H116–C122": 1.09}, "bonded_neighbours_Å": {"H116": "C122 1.09", "C122": "H124 1.09, H116 1.09, H125 1.09, H123 1.09"}, "bader_charges_e": {"H116": -0.04, "C122": 0.08}, "homo_lumo_gap_eV": {"r²SCAN+rVV10": 9.68, "HSE06-D3(BJ)": 10.15}}]}, "structures": {"about": "Positions in Å of the reacting groups and the atoms that hold them, with the vacuum along +z. The slab is periodic in its plane, so two bonded atoms may be printed a cell apart. The minima and saddles are r²SCAN+rVV10's.", "the path's start": "Al110 3.10 11.13 14.82; O111 2.78 11.77 16.41; H113 3.43 12.31 16.87; O114 3.33 9.34 15.17; H115 4.07 8.81 14.74; H116 3.18 9.05 16.10; Ga117 1.67 10.60 17.80; C118 1.66 11.91 19.27; H119 2.67 12.17 19.59; H120 1.14 11.51 20.15; H121 1.15 12.83 18.98; C122 2.92 9.05 18.11; H123 2.76 8.13 17.52; H124 2.73 8.74 19.14; H125 3.99 9.31 18.07; C126 0.09 10.25 16.67; H127 -0.28 11.16 16.21; H128 0.29 9.53 15.87; H129 -0.71 9.84 17.29", "the saddle": "Al110 3.11 11.06 14.80; O111 2.73 11.73 16.41; H113 3.34 12.36 16.81; O114 3.28 9.36 15.28; H115 3.97 8.81 14.86; H116 3.23 9.19 16.50; Ga117 1.92 10.44 17.74; C118 2.18 11.40 19.43; H119 3.23 11.62 19.60; H120 1.82 10.80 20.27; H121 1.62 12.34 19.42; C122 3.43 8.87 17.85; H123 3.67 7.89 17.42; H124 2.85 8.60 18.74; H125 4.36 9.32 18.19; C126 0.32 9.79 16.84; H127 -0.49 10.52 16.87; H128 0.52 9.55 15.79; H129 -0.04 8.87 17.33", "the path's end": "Al110 3.10 10.99 14.76; O111 2.78 11.33 16.48; H113 3.33 11.93 16.99; O114 3.19 9.24 15.11; H115 3.95 8.72 14.78; H116 2.23 6.26 15.05; Ga117 2.75 9.33 17.03; C118 4.36 8.99 18.07; H119 5.20 9.55 17.66; H120 4.61 7.93 18.04; H121 4.23 9.27 19.12; C122 2.95 5.76 15.70; H123 2.95 4.69 15.49; H124 2.67 5.92 16.74; H125 3.94 6.16 15.51; C126 0.85 8.92 17.14; H127 0.31 9.58 16.45; H128 0.67 7.89 16.84; H129 0.46 9.07 18.14"}, "notes_on_the_results": {"doubts": ["The search met a form of the surface 0.39 eV below the one that it began from, and energies count from the lower. A state that doesn't share that form may be too high by about as much."]}, "run_times": ["search for the lowest product with the learned potential PET-MAD and D3(BJ), 4 runs (121 to 129 atoms): 518 to 918 s each on 16 vCPUs (AMD EPYC).", "first guesses at the step's saddles with the learned potential PET-MAD and D3(BJ), 4 runs (121 to 129 atoms): 341 to 588 s each on 16 vCPUs (AMD EPYC, Intel Xeon).", "relaxations with a learned potential, and not DFT, 5 runs (116 to 129 atoms): 27 to 61 s each on one shared H100.", "checks of the proposed structures with the learned potential PET-MAD and D3(BJ), 5 runs (121 to 129 atoms): 47 to 287 s each on 8 vCPUs (AMD EPYC, Intel Xeon).", "r²SCAN+rVV10 relaxation in VASP, with the learned potential PET-MAD choosing the steps (112 atoms): 765 s on 16 vCPUs (AMD EPYC).", "r²SCAN+rVV10 single point in VASP, after a rough start in RPBE, 29 runs (112 to 129 atoms): 222 to 1,022 s each on 32 vCPUs (AMD EPYC, Intel Xeon).", "r²SCAN+rVV10 relaxation of a molecule in VASP, with the learned potential PET-MAD choosing the steps, 5 runs (3 to 13 atoms): 92 to 1,055 s each on 8 vCPUs (AMD EPYC, Intel Xeon).", "r²SCAN+rVV10 single point of a molecule in VASP, after a rough start in RPBE, 5 runs (3 to 13 atoms): 82 to 241 s each on 8 vCPUs (AMD EPYC, Intel Xeon).", "r²SCAN+rVV10 relaxation in VASP, with the learned potential PET-MAD choosing the steps, 25 runs (116 to 129 atoms): 248 to 2,267 s each on 32 vCPUs (AMD EPYC, Intel Xeon).", "search for the step's paths with the learned potential PET-MAD and D3(BJ) (129 atoms): 3,370 s on 16 vCPUs (Intel Xeon).", "searches for saddles and their ends with a learned potential, and not DFT, 3 runs (129 atoms): 22 to 141 s each on one shared H100.", "turning groups about their bonds, with no energies: 5 s on 4 vCPUs (AMD EPYC).", "r²SCAN+rVV10 search for saddles and their ends in VASP, with the learned potential PET-MAD choosing the steps (129 atoms): 8,499 s on 32 vCPUs (Intel Xeon).", "rev-vdW-DF2 single point of a molecule in VASP, after a rough start in RPBE, 2 runs (5 to 13 atoms): 49 to 92 s each on 8 vCPUs (AMD EPYC, Intel Xeon).", "RPBE single point of a molecule in VASP, after a rough start in RPBE, 2 runs (5 to 13 atoms): 20 to 66 s each on 8 vCPUs (Intel Xeon).", "HSE06-D3(BJ) single point of a molecule in VASP, after a rough start in RPBE, 2 runs (5 to 13 atoms): 37 to 95 s each on 8 vCPUs (AMD EPYC, Intel Xeon).", "rev-vdW-DF2 single point in VASP, after a rough start in RPBE, 5 runs (116 to 129 atoms): 255 to 371 s each on 16 vCPUs (AMD EPYC).", "RPBE single point in VASP, after a rough start in RPBE, 5 runs (116 to 129 atoms): 187 to 306 s each on 16 vCPUs (AMD EPYC, Intel Xeon).", "HSE06-D3(BJ) single point in VASP, after a rough start in RPBE, 5 runs (116 to 129 atoms): 405 to 574 s each on 32 vCPUs (AMD EPYC, Intel Xeon).", "r²SCAN+rVV10 force constants by finite differences in VASP, 5 runs (116 to 129 atoms): 3,211 to 19,194 s each on 32 vCPUs (AMD EPYC, Intel Xeon).", "r²SCAN+rVV10 force constants by finite differences in VASP, 2 runs (5 to 13 atoms): 875 to 6,270 s each on 8 vCPUs (Intel Xeon)."]}